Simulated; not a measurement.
{"formula": "Sr2CaMg", "space_group": "P4mm", "property": "electric field gradients and quadrupole couplings", "method": {"name": "r²SCAN", "program": "dft", "known_error": "In our tests on 74 crystals, 83 quadrupole couplings of various elements lay typically 10% from the measured ones, and within 25% four times in five, though small ones can be far off."}, "notes": ["The gradients are for atoms at rest. Vzz is the tensor's principal value of largest size. A coupling is the size of eQVzz/h, for the isotope's tabulated quadrupole moment Q (Stone, IAEA, INDC(NDS)-0833, 2021). A site's number counts its element's sites in the structure's order."], "caution": "Some of these results are doubtful; see the notes after them.", "structure": {"cell": {"a": 4.15, "c": 10.137}, "sites": [["Sr", "1a", 0, 0, 0], ["Sr", "1b", 0.5, 0.5, 0.321], ["Ca", "1a", 0, 0, 0.6069], ["Mg", "1b", 0.5, 0.5, 0.7844]], "relaxed_in": "r²SCAN", "starting_structure": "a calculated one from the Alexandria database"}, "values": {"sites": {"Sr1": {"Vzz_1e21_V_per_m2": -0.93, "asymmetry": 0.0, "isotope": "87Sr", "quadrupole_coupling_size_MHz": 6.89, "highest_NQR_line_MHz": 1.15}, "Sr2": {"Vzz_1e21_V_per_m2": -1.35, "asymmetry": 0.0, "isotope": "87Sr", "quadrupole_coupling_size_MHz": 9.92, "highest_NQR_line_MHz": 1.65}, "Ca": {"Vzz_1e21_V_per_m2": 0.66, "asymmetry": 0.0, "isotope": "43Ca", "quadrupole_coupling_size_MHz": 0.655, "highest_NQR_line_MHz": 0.14}, "Mg": {"Vzz_1e21_V_per_m2": 0.13, "asymmetry": 0.0, "Vzz_axis": "along c", "isotope": "25Mg", "quadrupole_coupling_size_MHz": 0.642, "highest_NQR_line_MHz": 0.193}}}, "ground_state": {"method": "r²SCAN", "program": "dft", "energy_above_hull_meV_per_atom": 38, "magnetic_order": "none"}, "notes_on_the_results": {"notes": ["At Sr1, Sr2 and Ca, a coarser mesh of k-points may change the gradient by up to a quarter, or by 0.04 × 10²¹ V/m² where it is small."]}, "run_times": {"this_property": ["r²SCAN single point with electric field gradients (4 atoms, 5,776 k-points): 15 s on 16 vCPUs (AMD EPYC).", "r²SCAN single point with electric field gradients (4 atoms, 2,250 k-points): 21 s on 4 vCPUs (AMD EPYC).", "Together these used 5.4 vCPU-minutes."]}}